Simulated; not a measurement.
{"formula": "Au2Zn2Sb", "space_group": "I4/mmm", "property": "Mössbauer parameters", "of": {"nucleus": "121Sb"}, "method": {"name": "r²SCAN", "program": "dft", "known_error": "In our tests its isomer shifts missed 16 measured ones by 0.5 mm/s on average, and its quadrupole couplings missed 83 measured ones of various elements, three of them Sb's, by 10% in the median."}, "notes": ["The parameters are for atoms at rest. Velocities are for the γ ray of 37.13 keV. The coupling is eQVzz, for the ground level's tabulated quadrupole moment Q of −543 mb (Stone, IAEA, INDC(NDS)-0833, 2021).", "The isomer shift is against InSb, from the density at the nucleus by a straight line that is fitted to the measured shifts of 16 sites. In our tests that line put InSb itself at +0.47 mm/s, and not at zero. How well it ranks similar crystals hasn't been tested.", "Spin–orbit coupling is left out, which can move the gradients at and beside Au and Sb. In our tests it moved some heavy elements' by next to nothing, and Bi's in Bi₂Se₃ by over half."], "caution": "Some of these results are doubtful; see the notes after them.", "values": {"sites": {"Sb": {"isomer_shift_mm_per_s": -3.63, "quadrupole_coupling_mm_per_s": 2.18, "Vzz_1e21_V_per_m2": -4.97, "asymmetry": 0, "Vzz_axis": "along c"}}}, "structure": {"cell": {"a": 3.822, "c": 12.862}, "sites": [["Au", "4e", 0, 0, 0.3895], ["Zn", "4d", 0, 0.5, 0.25], ["Sb", "2a", 0, 0, 0]], "relaxed_in": "r²SCAN", "starting_structure": "a calculated one from the Alexandria database"}, "ground_state": {"method": "r²SCAN", "program": "dft", "energy_above_hull_meV_per_atom": 104, "magnetic_order": "none"}, "notes_on_the_results": {"notes": ["At Sb, a coarser mesh of k-points changes the quadrupole coupling by 0.23 mm/s.", "By Löwdin's projections, Sb's valence shell holds 1.93 s and 3.63 p electrons, of which the p orbital along the axis of Vzz holds 1.28 electrons, and the two across it 1.17 each on average. These counts move charge from anions to cations, so they compare only between sites with like neighbours, and to about 0.03 electron. In our tests an imbalance of under 0.2 electron followed the gradient poorly. In a few test crystals an s electron was worth about −19 mm/s of shift, and a p electron +1."]}, "run_times": {"this_property": ["r²SCAN single point with electric field gradients, 2 runs (5 atoms): 16 s (1,944 k-points) and 28 s (3,969 k-points) on 4 vCPUs (AMD EPYC).", "r²SCAN single point (5 atoms, 972 k-points): 15 s on 4 vCPUs (AMD EPYC).", "Together these used 3.9 vCPU-minutes."]}}